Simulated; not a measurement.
{"formula": "Sc6TeO12", "space_group": "R-3", "property": "point defect", "of": {"defect": "Cl on O's site", "site": ["O", "18f", 0.0252, 0.2182, 0.3959]}, "method": {"name": "r²SCAN supercell at one k-point, searched from several starting structures in PBEsol, corrected for its size, and set against HSE06's band edges", "program": "VASP 6.6.1, with our DFT code for the band edges and the permittivity, and pydefect 0.10.1 for the correction"}, "notes": ["Only the nearest neighbours are listed, so longer bonds may be left out.", "The remaining notes are on the crystal's structure and ground state.", "The gap in r²SCAN is typically 20 to 30% too narrow, by our tests."], "caution": "Some of these results are doubtful; see the notes after them.", "values": {"stable_charges": null, "transition_levels": null, "formation_energy_with_fermi_level_at_valence_band_top_eV": null, "formation_energy_with_fermi_level_in_mid_gap_eV": null}, "structure": {"cell": {"a": 9.253, "c": 8.734}, "sites": [["Sc", "18f", 0.0342, 0.2491, 0.64], ["Te", "3a", 0, 0, 0], ["O", "18f", 0.0252, 0.2182, 0.3959], ["O", "18f", 0.0286, 0.1881, 0.8821]], "relaxed_in": "r²SCAN", "starting_structure": "a calculated one from the Materials Cloud three-dimensional crystals database, as copied in the data set Massive Atomic Diversity"}, "ground_state": {"method": "r²SCAN", "program": "our DFT code", "energy_above_hull_meV_per_atom": 0, "magnetic_order": "none"}, "notes_on_the_results": {"notes": ["Charges from +1 to −3 were calculated, in a supercell of 114 atoms whose images lie 11.1 Å apart. There, at one mean-value k-point, away from Γ, VASP relaxed 20 defect structures with PBEsol, and then, with r²SCAN, the best at each charge that the defect held. A relaxation stops, often at its first step in the second functional, once it is predicted to gain under 4 meV more in the first or 8 meV in the second, and that gain is counted. One that runs out of steps may have up to 50 meV left. The size correction (after Kumagai and Oba) uses a static permittivity of 17.1 to 18.2 by axis. Of two sites it is on the one that is lowest at a charge of +1, by 0.21 eV in PBEsol. Its other charges were started only there, and on another site its levels may differ.", "The band edges are HSE06's, by our DFT code, 5.4 eV apart. Aligned by the mean electrostatic potential, HSE06's valence-band top lies 0.71 eV below r²SCAN's, and its conduction-band bottom 0.44 eV above r²SCAN's, whose gap is 4.26 eV with the supercell's settings. These values leave out spin–orbit coupling, which hardly changes the ground state's gap. Unless it is said below, a deep level stays put while those edges move, so its depth changes by that edge's shift.", "The defect's levels aren't settled, since at a charge of −2 a run didn't finish or didn't settle.", "The study goes on without counting those runs of the defect, so none of the numbers below is settled. As the Fermi level rises through the gap, the defect's charge goes from +1 to 0, then −3. (+1/0) lies 3.77 eV above the valence-band top and 1.64 eV below the conduction-band bottom: its electron traps itself on and around one Te (one with 6 O neighbours). That comes from the closed shell's own orbital, counted from the band edge, which avoids the self-interaction that spreads such a carrier. This level moves with that edge, so HSE06's shift is no part of its depth. In our tests an electron that spreads this far over its neighbours came out up to 1 eV deeper than in HSE06, where that charge often wasn't stable. (0/−3) lies 3.91 eV above the valence-band top and 1.50 eV below the conduction-band bottom. It takes more than one electron at once (negative U), and there the charge −1 lies 0.04 eV higher and −2 lies 0.35 eV higher. A missing state could only deepen the donor level.", "At a charge of +1, it has 4 Sc at 2.32 to 2.56 Å and 4 O at 2.67 to 2.78 Å, where O had 4 Sc at 2.04 to 2.15 Å and 3 O at 2.64 Å, and lies 0.3 Å off the site. At a charge of −3, it has 4 Sc at 2.34 to 2.59 Å and 6 O at 2.69 to 2.82 Å, where O had 4 Sc at 2.04 to 2.15 Å and 6 O at 2.64 to 2.98 Å, and lies 0.3 Å off the site. At a charge of 0 the defect has the trapped electron. 26% of its orbital is on one Te, with 49% in all on four O nearby. The Te's 6 bonds to O, of 1.92 to 1.94 Å, lengthen by between 0.04 and 0.20 Å.", "Formation energy, not settled: 2.74 eV with the Fermi level in mid-gap (0.04 eV at the valence-band top and −0.68 eV at the conduction-band bottom), under the conditions of growth that favour the defect most, with chemical potentials, counted from the elements at 0 K, of −1.20 eV for Cl and −1.80 eV for O, in equilibrium with Cl₂ gas at 1000 K and 1 bar, elemental Te and solid Sc₂O₃ from the Materials Project. Where the energy is below zero, the defect would form until it had moved the Fermi level.", "At a charge of −3 the defect can capture a hole from the valence-band top, which frees 3.56 eV. Its luminescence isn't settled, since the run at a charge of −2 with the atoms held didn't finish. This capture is at the level (−2/−3), 3.56 eV above the valence-band top and 1.85 eV below the conduction-band bottom. That isn't among the levels above, since the state at a charge of −2 misses being stable by 0.35 eV where it comes nearest. In that state, with one unpaired electron and 72% of the atoms' spin on one Te and three O, it has 4 Sc at 2.34 to 2.66 Å and 4 O at 2.70 to 2.78 Å, where O had 4 Sc at 2.04 to 2.15 Å and 3 O at 2.64 Å, and lies 0.4 Å off the site.", "At a charge of −2 at least one starting structure didn't settle, or rearranged the whole cell, and is left out."], "on_the_method": {"known_error": "Twenty donors' levels were 0.15 eV from measured ones on average, but the seven deeper than 0.1 eV were 0.4 off and the worst 1.4; formation energies were 0.5 eV off for Schottky and Frenkel pairs, nearly all in halides, and a like calculation of neutral oxygen vacancies was 0.8 eV off."}}, "run_times": {"this_property": ["Our DFT code, HSE06 single point with band energies (19 atoms, 3×3×3 k-mesh, bands at 5 k-points): 76 s on 16 vCPUs (AMD EPYC).", "Our DFT code, r²SCAN single point with band energies (19 atoms, 100 k-points, bands at 4 k-points): 11 s on 4 vCPUs (AMD EPYC).", "Our DFT code, r²SCAN DFPT Γ-point phonons, permittivity and Born charges with their ground state (19 atoms, 54 k-points, further k-points of its own for the field's response): 33 s on 16 vCPUs (AMD EPYC).", "pydefect, finite-size charge corrections, 27 runs: 2 to 3 s each on 4 vCPUs, summing to 65 s.", "Its runs, timed or not, include those on the perfect crystal, and any on an element, but not those behind its hull of competing phases."]}}